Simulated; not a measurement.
{"formula": "MnSe2", "space_group": "Pa-3", "property": "relaxed structure and ground state", "method": {"name": "OFR2", "program": "VASP 6.6.1", "in_general": "The crystal is relaxed with density functional theory in VASP, a plane-wave PAW code, using OFR2, a meta-GGA functional that takes the density's Laplacian in place of the orbitals' kinetic energy, with spin. DFT starts from a learned potential's guess (PET-MAD or PET-OMat) where that lies near the starting structure, and from the starting structure too where the guess goes far. A few collinear magnetic orders are tried wherever a moment survives, and the relaxation keeps the starting symmetry unless such an order lowers it. All this is at 0 K, for perfectly ordered crystals, without zero-point energy, spin–orbit coupling, a Hubbard U or long-range dispersion forces. VASP gives the energies, forces and stresses, and our own optimiser moves the atoms and the cell, with the stress corrected for the finite cutoff. In our tests 14 of 17 magnets with up to four atoms gave a result, for 4 to 38 core-hours each, and most larger ones hadn't after three hours on 16 CPUs. Its stress missed its energy's slope by enough to move the volumes of elemental H, Mn and Fe by 4 to 5%, and its forces on Zr were noisy by up to 0.08 eV/Å. Two elements that it doesn't take here converged in it to energies that seem too low by over 0.1 eV per atom, and a compound could do the same.", "caveats": ["The ground state's runs didn't search the filling of the open d or f shell, so a state of lower energy, perhaps with a gap, may have been missed.", "In our tests this functional took one or more elements, which it isn't run on, to energies that seem too low by over 0.1 eV per atom. A compound could do the same."]}, "structure": {"cell": {"a": 5.856}, "sites": [["Mn", "4a", 0, 0, 0], ["Se", "8c", 0.3731, 0.3731, 0.3731]], "relaxed_in": "OFR2", "starting_structure": "a measured one from the Crystallography Open Database", "before_relaxation": {"space_group": "Pa-3", "cell": {"a": 6.417}, "sites": [["Mn", "4a", 0, 0, 0], ["Se", "8c", 0.393, 0.393, 0.393]]}}, "values": {"volume_Å3_per_atom": 16.73, "density_g_per_cm3": 7.04, "formation_energy_eV_per_atom": -0.421, "band_gap_eV": 0.0, "magnetic_order": "antiferromagnetic", "net_spin_moment_μB_per_formula_unit": 0.0, "largest_atomic_spin_moment_μB": 1.47}, "measured": ["Measured at an unlisted temperature: a = 6.417 Å (Elliott, Journal of the American Chemical Society, 1937; COD 1010097). Cells that old were often given in kX units, and so may be 0.2% too short. The relaxed volume is 24.0% smaller. In the measured cell, the relaxed fractional coordinates put every atom within 0.23 Å of its measured place. One Se atom's nearest Se in the measured crystal lies at 2.38 Å, and in the relaxed one those two lie 2.57 Å apart. Either the calculation or the measurement may be at fault, since published coordinates are often much less sure than the cell."], "notes_on_the_results": {"notes": ["Relaxed MnSe₂: space group Pa-3, 12 atoms in the primitive cell, 16.73 Å³ per atom, 7.04 g/cm³", "Neighbours: Mn has 6 Se at 2.42 Å [MnSe₆ octahedron, angles 85 to 95°]. Se has 3 Mn at 2.42 Å and 1 Se at 2.57 Å.", "DFT ends in this structure both from the starting structure and from a learned potential's guess.", "Formation energy: −0.421 eV per atom, from antiferromagnetic γ-Mn (space group I4/mmm, not its usual form) and trigonal Se (space group P3_121).", "Magnetism: antiferromagnetic, with no net moment. Spins are opposed in 2/3 of the Mn–Mn pairs at 4.14 Å and in none at 5.86 Å. The spins form alternating (100) layers, 2.9 Å apart. The moments within atomic spheres, whose radii are about 0.4 of each atom's shortest bond and so grow with it, are Mn ±1.47 μB.", "This is the lowest state found from 13 collinear starts. On the structure relaxed from parallel spins, rougher runs with fewer k-points give the states these energies in meV per Mn, by the share of Mn–Mn pairs that are opposed: this order (2/3 at 4.13 Å and none at 5.84 Å), −14.7; 2/3 at 4.13 Å and 1/3 at 5.84 Å, −13.2; half at 4.13 Å and none at 5.84 Å, −10.7; half at 4.13 Å and 2/3 at 5.84 Å, −7.6; parallel (1.1 μB on Mn), 0. With each relaxed and with the full k-points, this state lies 18.5 meV per Mn below parallel spins. The list leaves out further states, from −7.1 up.", "Band gap (OFR2): none, as the valence and conduction bands overlap, by at least 0.20 eV. The density of states at the Fermi level, averaged over about 0.1 eV, is 0.17 per eV per atom."]}, "run_times": {"this_calculation": ["VASP, OFR2 single point, 12 runs (12 atoms, light settings): from 1.8 min (128 k-points) to 10 min (108 k-points, spin-polarised) on 4 vCPUs, summing to 62 min.", "VASP, OFR2 single point, 33 runs (spin-polarised): from 2.5 min (12 atoms, 128 k-points, light settings) to 1.7 h (24 atoms, 48 k-points) on 16 vCPUs, summing to 6.3 h.", "The learned potential PET-OMat, finite-difference Hessian to precondition DFT's relaxation, 9 runs: from 8 s (12 atoms) to 13 s (24 atoms) on 4 vCPUs, summing to 85 s.", "VASP, OFR2 relaxation, 6 runs (spin-polarised): from 7.0 min (12 atoms, 5×5×5 k-mesh, 4 steps) to 5.0 h (24 atoms, 18 k-points, 11 steps) on 16 vCPUs, summing to 6.5 h.", "VASP, OFR2 relaxation, 3 runs (spin-polarised): from 6.0 min (12 atoms, 5×5×5 k-mesh, 4 steps) to 56 min (24 atoms, 48 k-points, 14 steps) on 32 vCPUs, summing to 84 min.", "VASP, OFR2 single point with band energies (12 atoms, 250 k-points, bands at 246 k-points, spin-polarised): 11 min on 32 vCPUs (AMD EPYC).", "Together these used 260 vCPU-hours."]}}